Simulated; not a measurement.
{"formula": "Cu2ZnSnS4", "space_group": "I-4", "property": "surface energy and band edges", "of": {"face": "(1 0 1)", "terminations": ["half a plane of Cu, with S at 0.52 Å and Zn at 1.21 Å beneath it as cut", "half a plane of Cu, with S at 0.55 Å and Cu at 1.21 Å beneath it as cut"]}, "method": {"name": "r²SCAN on a slab", "program": "dft"}, "notes": ["The cut leaves half of one plane on each side, and a face that ends in a whole plane can have very different values.", "The cut breaks 9.2 Cu–S (2.30 Å) and 3.1 Zn–S (2.34 Å) bonds per nm², for the two new faces together.", "The slab's two sides differ, so its energy and stress are their means, and any pair of numbers is in the order of the terminations.", "The slab is bare and stoichiometric. A learned potential (PET-OMat) chose its cut.", "The values leave out spin–orbit coupling.", "The remaining notes are on the crystal's structure and ground state.", "r²SCAN puts Cu's and Ag's filled d levels too high, so such a compound's gap is typically 0.6 to 1.1 eV too narrow, and can close."], "caution": "Some of these results are doubtful; see the notes after them.", "values": {"mean_surface_energy_J_per_m2": null, "ionisation_energy_eV": null, "electron_affinity_eV": null}, "structure": {"cell": {"a": 5.414, "c": 10.821}, "sites": [["Cu", "2a", 0, 0, 0], ["Cu", "2c", 0, 0.5, 0.25], ["Zn", "2b", 0, 0, 0.5], ["Sn", "2d", 0, 0.5, 0.75], ["S", "8g", 0.2423, 0.2642, 0.3791]], "relaxed_in": "r²SCAN", "starting_structure": "a measured one from the Crystallography Open Database", "slab": {"atoms": 80, "thickness_A": 24.2, "surface_cell": {"a": 6.63, "b": 10.13, "gamma": 102.6}}}, "ground_state": {"method": "r²SCAN", "program": "dft", "energy_above_hull_meV_per_atom": 2, "magnetic_order": "none"}, "notes_on_the_results": {"notes": ["As cut, the slab seems to have an electric field inside, from a polar cut or from charge that passes between its sides, and it wasn't relaxed. Another termination of this face needn't have one. Such a field tilts a slab's levels, and makes its energy depend on its thickness. So its figures are unreliable, and none is given as a value."], "on_the_method": {"known_error": "None applies, since it gives no value."}}, "run_times": {"this_property": ["The learned potential PET-OMat, first guess at the structure, which DFT may not use (8 atoms): 7 s on 4 vCPUs (Intel Xeon).", "The learned potential PET-OMat, screening and relaxations of candidate slabs, 5 runs (at most 128 atoms): from 54 s (1 face) to 5.8 min (14 faces) on 16 vCPUs (AMD EPYC), summing to 13 min.", "r²SCAN single point, 26 runs: from 14 s (16 atoms, 105 k-points) to 52 min (144 atoms, 9 k-points, cell with vacuum) on 16 vCPUs, summing to 2.8 h.", "r²SCAN single point, 5 runs (8 atoms): from 12 s (225 k-points) to 29 s (255 k-points) on 4 vCPUs (AMD EPYC), summing to 97 s.", "r²SCAN single point, 2 runs (cell with vacuum): 12 min (80 atoms, 54 k-points) and 99 min (144 atoms, 25 k-points) on 32 vCPUs (AMD EPYC).", "r²SCAN relaxation in a fixed cell, 3 runs (cell with vacuum): from 1.8 min (24 atoms, 16 k-points, 4 steps) to 6.7 min (40 atoms, 36 k-points, 3 steps) on 16 vCPUs, summing to 11 min.", "HSE06 single point with band energies (8 atoms, 5×5×5 k-mesh, bands at 1 k-point): 51 s on 16 vCPUs (Intel Xeon).", "r²SCAN single point with band energies, 2 runs (8 atoms, bands at 1 k-point): 5 s (5×5×5 k-mesh) and 5 s (128 k-points) on 4 vCPUs (AMD EPYC).", "HSE06 single point (24 atoms, 16 k-points, cell with vacuum): 22 min on 16 vCPUs (Intel Xeon).", "Together these used 117 vCPU-hours.", "These runs were for 8 cuts of its faces together."]}}